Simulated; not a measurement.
{"formula": "Ni2Si", "space_group": "Pnma", "property": "dilute substitutional solute", "of": {"solute": "Rh"}, "method": {"name": "r²SCAN supercell, relaxed in a fixed cell and corrected for its strain", "program": "dft", "known_error": "In pure non-magnetic metals, plain r²SCAN missed 22 measured heats of solution by 0.13 eV on average and up to 0.5, 32 changes of volume by 0.6 Å³ and up to 3.8, with transition metals' the worst, and 18 bindings with a vacancy by 0.07 eV and up to 0.2, and all three heats at saturation were 0.3 to 0.7 eV too high; no compound was checked."}, "notes": ["One atom of Rh took the place of one of Ni or Si in a supercell of 72 atoms that repeats every 9.3 Å, and the atoms were relaxed in the fixed cell. Each of three unlike sites was calculated.", "No site between the atoms was calculated. Each relaxation kept its starting symmetry, so a lower form with less would have been missed. Zero-point motion and the entropy of vibrations are left out.", "An element's sites are numbered in the order in which the structure lists them."], "values": {"replaces": "Ni", "site": ["Ni", "4c", 0.042, 0.25, 0.2058], "heat_of_solution_from_its_element_eV": -1.03, "chemical_potential_of_the_replaced_atom_for_that_heat_from_its_element_eV": -0.64, "heat_of_solution_at_saturation_eV": 0.21, "change_of_volume_Å3_per_solute_atom": 4.2}, "structure": {"cell": {"a": 4.935, "b": 3.698, "c": 7.006}, "sites": [["Ni", "4c", 0.042, 0.25, 0.2058], ["Ni", "4c", 0.1707, 0.25, 0.56], ["Si", "4c", 0.2102, 0.25, 0.8857]], "relaxed_in": "r²SCAN", "starting_structure": "a measured one from the Crystallography Open Database"}, "ground_state": {"method": "r²SCAN", "program": "dft", "energy_above_hull_meV_per_atom": 0, "magnetic_order": "none"}, "notes_on_the_results": {"notes": ["Its heat of solution on Ni1 is −1.03 eV, counted from fcc Rh (space group Fm-3m), so dissolving it gives off heat. That is for the growth of the host that favours the solute most, with a chemical potential, counted from the element at 0 K, of −0.64 eV for Ni, in equilibrium with solid NiSi from the Materials Project. It would be −0.93 eV on Ni2 and 1.05 eV on Si, in the growth that favours each. At saturation the heat on Ni1 is 0.21 eV, with chemical potentials, counted from the elements at 0 K, of −0.72 eV for Rh and −0.13 eV for Ni, in equilibrium with solid Ni₃RhSi₂ from Alexandria. The higher that is, the less dissolves.", "Relaxing moves the nearest atoms: 5 Si by 0.05 Å outwards on average; 8 Ni by 0.05 Å outwards on average. By the cell's stress and the host's bulk modulus, each atom of Rh would swell the crystal by 4.2 Å³, or 40% of a mean atom's volume. For the fixed cell's strain, 0.01 eV has been taken off its energy there. The Rh has next to no moment."]}, "run_times": {"this_property": ["Choice of a supercell: 2 s on 16 vCPUs (Intel Xeon).", "r²SCAN single point, 9 runs: from 42 s (12 atoms, 1,152 k-points) to 8.0 min (72 atoms, 192 k-points) on 16 vCPUs, summing to 29 min.", "r²SCAN relaxation in a fixed cell, 6 runs (72 atoms, 24 k-points): from 73 s (4 steps) to 1.9 min (5 steps) on 16 vCPUs (AMD EPYC), summing to 10 min.", "Together these used 10 vCPU-hours.", "Its runs, timed or not, include those on the perfect crystal, but not any shared ones behind its elements' energies and its competing phases."]}}